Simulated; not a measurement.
{"formula": "Ba2SmInSe5", "space_group": "Cmc2_1", "property": "the gap and the moments in a hybrid functional", "method": {"name": "a hybrid functional, starting from the crystal as relaxed in r²SCAN+rVV10", "program": "dft", "settings": {"hybrid": "r2SCANh"}, "run_in": "r²SCANh", "as_run": ["The DFT code calculated the crystal as relaxed in r²SCAN+rVV10, with no atom moved, in r²SCANh, which has 10% exact exchange at every range, with the rest of exchange and correlation from r²SCAN."], "in_general": "Bands and any moments are made self-consistent in the hybrid from the ground state's magnetic order, with atoms held and without spin–orbit coupling. The less a crystal screens, the more exact exchange it needs. In our tests against 125 nonmagnetic solids' measured gaps, HSE06 was mostly nearer where PBE0 gave under 5 eV, which averaged 0.5 too wide. PBE0 was nearer above. Beyond 6.5 eV both fell short. The DFT code gives the levels and the moments, and our own scripts find the band edges among them.", "caveats": ["The 4f electrons of Sm are held in the core, so these bands lack their levels, some of which may really lie inside a gap.", "Our PAW files hold the 4f electrons of Sm in the core, as those of a trivalent ion, so its 4f moments and levels are left out unless a method treats that shell by name."]}, "notes": ["The DFT code calculated the crystal as relaxed in r²SCAN+rVV10, with no atom moved, in r²SCANh, which has 10% exact exchange at every range, with the rest of exchange and correlation from r²SCAN.", "The 4f electrons of Sm are held in the core, so these bands lack their levels, some of which may really lie inside a gap."], "values": {"band_gap_by_r²SCANh_in_eV": 2.06}, "structure": {"cell": {"a": 4.302, "b": 18.905, "c": 13.325}, "sites": [["Ba", "4a", 0, 0.1164, 0], ["Ba", "4a", 0, 0.1312, 0.3675], ["Sm", "4a", 0, 0.211, 0.6646], ["In", "4a", 0, 0.4486, 0.2449], ["Se", "4a", 0, 0.0481, 0.6322], ["Se", "4a", 0, 0.2909, 0.021], ["Se", "4a", 0, 0.3143, 0.3158], ["Se", "4a", 0, 0.3588, 0.6813], ["Se", "4a", 0, 0.4948, 0.9166]], "relaxed_in": "r²SCAN+rVV10", "starting_structure": "a measured one from the Crystallography Open Database"}, "notes_on_the_results": {"notes": ["Band gap (r²SCANh): 2.06 eV, direct, at Γ. r²SCAN+rVV10's own gap is 1.51 eV, and direct."]}, "run_times": {"this_calculation": ["r²SCANh single point with band energies (18 atoms, 20 k-points, bands at 2 k-points): 94 s on 32 vCPUs (AMD EPYC)."]}}